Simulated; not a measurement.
{"fragment": "O", "formula": "O", "covered_by": "O*, 18 in the cell, or 14.5 a nm²", "face": "tetragonal WSi₂(112)", "about": "Part of a network of reactions for the thermal atomic layer deposition of WSi2 on itself. The slab was cut from the crystal at rev-vdW-DF2's lattice (a = 3.226, c = 7.858 Å), and is 8.4 Å thick, with its lowest 57% of atoms held and Si outermost. In rev-vdW-DF2 it had the lowest surface energy of 19 endings of 9 low-index faces that aren't polar, each in its smallest cell, at chemical potentials midway between those of the film's equilibria with its two neighbouring solids. In rev-vdW-DF2's tests of this slab with Cl, CO and an adatom, a finer k-mesh than the energies' moved an energy of adsorption by up to 0.005 eV (0.3%), a wider cell (where the site was the same) by 0.04 eV (2.4%), and more held layers by 0.09 eV (5.5%), where the percentages are of those energies' mean size. Its outer atoms shift off their symmetric places, in patterns that lie within 0.02 eV a cell of one another. The film is taken to be this form of the crystal, though it may grow in another, or be amorphous.", "method": "Plane-wave PAW DFT in our DFT code. rev-vdW-DF2 made the structures and vibrations, from starts that learned potentials proposed, and r²SCAN+rVV10, optB88-vdW and RPBE are single points on those structures. optB88-vdW is close kin to rev-vdW-DF2, so their agreement shows little. RPBE has no dispersion, so it binds large fragments too weakly, to the slab and to each other. A star marks what is adsorbed. Energies are electronic, with no zero-point energy unless they say so. PET-MAD ran with D3 dispersion. The slab is W24Si60, with its lowest 48 atoms held, in a cell of 1.24 nm² by 22.5 Å, with a dipole correction. Its k-mesh is 2×2 shifted for structures and 3×3 for energies, which are extrapolated from a Gaussian smearing of 0.2 eV. Each energy had a search for lower electronic states. rev-vdW-DF2's also tested for a magnet, and the other methods have spin only where it found one. In a bond or a structure the slab's atoms are marked (s) and the layer's (l), and z is from the slab's highest atom under the layer alone. Atoms count as bonded within 1.22 times the sum of their covalent radii plus 0.1 Å, and hollows of different stacking aren't told apart. Wavenumbers are with the slab held still, so by the reduced mass the stretch of a bond to one of its atoms is too low, by up to about half where that atom is much the lighter. The layer is held still too, so the stretch of a heavy atom's bond to one of its light atoms can be several times too low. The layer's copies are spectators, and whatever the equation names is added to them. Every structure has that same count, which stay whole on the slab but are arranged anew, and its energy is taken against the layer alone, as its own search arranged it, which needn't be the lowest way. What is added can squeeze the spectators into the rest of a small cell, which can cost more than on a wide face at this coverage. Only a metal atom that is added, bare or in a complex, may bond to spectators, and not if one of its ligands is their like. Any other bond to one counts as another species, and so as another step. Whether such a layer would form, or last at a process's temperature, isn't tested here.", "the_layer_alone_in_rev-vdW-DF2": {"copies_by_their_bonds": {"O to 2 Si": 12, "O to 1 Si and 1 W": 3, "O to 2 Si and 1 W": 3}, "copies_under_a_slab_atom": 3, "it_rebuilds_the_face": "It moves atoms of the slab by up to about 1.5 Å."}, "known_errors": ["Against 9 binding energies of H, O and small molecules on Ru, Rh and Ir, derived from measurements, the mean absolute error was 0.33 eV (29% of the mean size) in rev-vdW-DF2, 0.49 (43%) in r²SCAN+rVV10, 0.33 (29%) in optB88-vdW and 0.29 (25%) in RPBE. In rev-vdW-DF2, all of them were too strong. RPBE's error is mostly that of NH₃ and two alkanes, which it binds too weakly or not at all. In rev-vdW-DF2, 7 differences between them of over 0.2 eV (0.61 on average) were 25% off, and 100% had the right sign. So rev-vdW-DF2 missed our pass mark (0.2 eV and 25%, with differences under 50% off and 85% right in sign). Trends between faces are barely tested. No measured case had a halogen, a precursor or a large ligand, or was on Mo or a compound.", "That check is of clean faces. Among spectators only two values were checked, water's binding among O on Ru and CO's barrier to burning among O on Rh (with 0.44 of a layer, against the measured 0.5), and the mean absolute error was 0.18 eV (20% of the mean size) in rev-vdW-DF2, 0.33 (37%) in r²SCAN+rVV10, 0.18 (21%) in optB88-vdW and 0.27 (30%) in RPBE. These are too few for a pass.", "A lower arrangement may exist. A fragment that is no step's reactant has seldom had such a start.", "Of 161 random states and tops on covered faces, a search twice as long from another seed found one lower by over 0.1 eV for 29 (18%), by 1.12 eV at most, and only a higher one for 25. It found one for 1 of the 2 that had none.", "In 14 random cases with no spin in the narrower cells, VASP's r²SCAN+rVV10 gave the saddles' heights over their two ends within 0.008 eV of this program's on average (1.0% of their mean size), and 0.04 eV at worst."], "search": "The learned potential PET-MAD relaxed 124 starts, and then 64 changes to the lowest. Some were set aside, as one of the slab's atoms left its site (21 starts); it bonded to a spectator (7 starts); two spectators came within bonding distance (3 starts). Another learned potential relaxed the lowest again. DFT relaxed 2 of the proposed structures.", "reaction": "H2O(g) → O* + H2(g)", "its_energy_eV": {"covered": {"rev-vdW-DF2": -1.35, "r²SCAN+rVV10": -1.47, "optB88-vdW": -1.55, "RPBE": -0.84, "range": "0.71 eV, 55% of their mean size (0.20 eV without RPBE)", "signs": "agree"}, "clean": {"rev-vdW-DF2": -0.95, "r²SCAN+rVV10": -1.07, "optB88-vdW": -1.07, "RPBE": -0.55}}, "rise_from_the_clean_face_eV": {"rev-vdW-DF2": -0.4, "r²SCAN+rVV10": -0.4, "optB88-vdW": -0.48, "RPBE": -0.29, "range": "0.19 eV, 48% of their mean size (0.08 eV without RPBE)", "signs": "agree"}, "in_rev-vdW-DF2": {"bonded": "O to 2 Si", "bonded_on_the_clean_face": "O to 2 Si", "bonds_to_the_slab_Å": {"O1–Si(s)": [1.62, 1.66]}, "bader_charge_e": -1.61, "work_function_eV": {"the_layer_alone": 6.02, "with_it": 6.02}, "wavenumbers_cm-1": "262 490 884", "to_the_nearest_spectators_Å": ["O1–O(l) 2.50", "O1–O(l) 2.56", "O1–O(l) 2.70"], "structure_Å": "O1 0.00 0.00 0.77; Si(s) 0.95 -1.17 0.19; Si(s) -0.68 1.28 -0.04; O(l) -2.16 1.25 0.70; O(l) 1.74 -0.35 -1.08; O(l) 0.16 -2.44 -0.39"}, "doubts": ["Some of these results are doubtful; see the notes after them."], "notes_on_the_results": {"doubts": ["O*, with the layer, moves an atom of the slab by about 1.99 Å, so it doesn't simply lie on the face as that was cut.", "O* on the clean face moves distant atoms of the slab by up to 0.49 Å, so its energy may include a change of the face itself."]}, "run_times": ["a search for a fragment's layers with the learned potential PET-MAD (113 atoms): 4,256 s on 16 vCPUs (AMD EPYC).", "anneals by molecular dynamics, and relaxations with a learned potential, and not DFT (102 atoms): 132 s on one shared H100.", "relaxations with a learned potential, and not DFT, 2 runs (102 to 103 atoms): 1 to 3 s each on one shared H100.", "rev-vdW-DF2 relaxation of a slab in our DFT code, 6 runs (102 to 103 atoms): 76 to 267 s each on 16 vCPUs (AMD EPYC, Intel Xeon).", "rev-vdW-DF2 single point on a slab in our DFT code, with a search for lower electronic states, 4 runs (102 to 103 atoms): 21 to 440 s each on 16 vCPUs (AMD EPYC, Intel Xeon).", "a search for a fragment's poses with the learned potential PET-MAD (85 atoms): 50 s on 16 vCPUs (AMD EPYC).", "a search for a fragment's poses among spectators with the learned potential PET-MAD (103 atoms): 1,168 s on 16 vCPUs (AMD EPYC).", "r²SCAN+rVV10 single point on a slab in our DFT code, with a search for lower electronic states, 2 runs (102 to 103 atoms): 111 to 234 s each on 16 vCPUs (AMD EPYC, Intel Xeon).", "optB88-vdW single point on a slab in our DFT code, with a search for lower electronic states, 2 runs (102 to 103 atoms): 35 to 84 s each on 16 vCPUs (AMD EPYC, Intel Xeon).", "RPBE single point on a slab in our DFT code, with a search for lower electronic states, 2 runs (102 to 103 atoms): 73 to 95 s each on 16 vCPUs (Intel Xeon).", "rev-vdW-DF2 force constants of an adsorbate by finite differences in our DFT code (103 atoms): 91 s on 16 vCPUs (AMD EPYC)."]}